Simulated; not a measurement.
{"formula": "Th2S3", "space_group": "Pnma", "property": "relaxed structure and ground state", "method": {"name": "SCAN", "program": "VASP 6.6.1", "in_general": "The crystal is relaxed with density functional theory in VASP, a plane-wave PAW code, using SCAN, a meta-GGA functional, with spin. DFT starts from a learned potential's guess (PET-MAD or PET-OMat) where that lies near the starting structure, and from the starting structure too where the guess goes far. A few collinear magnetic orders are tried wherever a moment survives, and the relaxation keeps the starting symmetry unless such an order lowers it. All this is at 0 K, for perfectly ordered crystals, without zero-point energy, spin–orbit coupling, a Hubbard U or long-range dispersion forces. VASP gives the energies, forces and stresses, and our own optimiser moves the atoms and the cell, with the stress corrected for the finite cutoff."}, "notes": ["Thorium has no stable isotope, so this crystal is radioactive."], "structure": {"cell": {"a": 10.831, "b": 3.921, "c": 10.979}, "sites": [["Th", "4c", 0.0189, 0.25, 0.1831], ["Th", "4c", 0.1951, 0.25, 0.5149], ["S", "4c", 0.1251, 0.25, 0.9439], ["S", "4c", 0.2817, 0.25, 0.2009], ["S", "4c", 0.4463, 0.25, 0.8754]], "relaxed_in": "SCAN", "starting_structure": "a calculated one from the Materials Project", "before_relaxation": {"space_group": "Pnma", "cell": {"a": 10.877, "b": 3.933, "c": 10.972}, "sites": [["Th", "4c", 0.0184, 0.25, 0.1841], ["Th", "4c", 0.1953, 0.25, 0.5145], ["S", "4c", 0.1241, 0.25, 0.9446], ["S", "4c", 0.2811, 0.25, 0.2023], ["S", "4c", 0.4469, 0.25, 0.8764]]}}, "values": {"volume_Å3_per_atom": 23.31, "density_g_per_cm3": 7.98, "formation_energy_eV_per_atom": -2.194, "band_gap_eV": 0.0, "magnetic_order": "none"}, "notes_on_the_results": {"notes": ["Relaxed Th₂S₃: space group Pnma, 20 atoms in the primitive cell, 23.31 Å³ per atom, 7.98 g/cm³", "Neighbours: Th1 has 7 S (1 at 2.85, 4 at 2.87 and 2 at 2.91 Å) and 2 Th at 3.92 Å. Th2 has 8 S (7 at 2.84 to 2.95 and 1 at 3.57 Å). S1 has 5 Th at 2.87 Å. S2 has 5 Th (4 at 2.84 to 2.87 and 1 at 3.57 Å). S3 has 5 Th (2 at 2.91, 2 at 2.92 and 1 at 2.95 Å).", "Formation energy: −2.194 eV per atom, from fcc Th (space group Fm-3m) and orthorhombic S₈ (space group Fddd).", "Magnetism: no moments. No lower state came from starting with parallel spins. The first, coarse run had moments, which died in the relaxation.", "Band gap (SCAN): none, so it is a metal. The density of states at the Fermi level, averaged over about 0.1 eV, is 0.54 per eV per atom."]}, "run_times": {"this_calculation": ["VASP, SCAN single point, 2 runs (20 atoms, light settings): 6.3 min (48 k-points) and 8.9 min (12 k-points, spin-polarised) on 4 vCPUs (AMD EPYC).", "VASP, SCAN single point, 2 runs (20 atoms): 4.8 min (108 k-points) and 7.8 min (48 k-points, spin-polarised, light settings) on 16 vCPUs (Intel Xeon).", "The learned potential PET-OMat, finite-difference Hessian to precondition DFT's relaxation, 2 runs (20 atoms): 8 to 13 s each on 4 vCPUs (Intel Xeon).", "VASP, SCAN relaxation, 2 runs (20 atoms, 40 k-points, spin-polarised, 9 steps): 32 to 46 min each on 16 vCPUs (Intel Xeon).", "VASP, SCAN single point with band energies (20 atoms, 96 k-points, bands at 65 k-points): 15 min on 16 vCPUs (Intel Xeon).", "Together these used 29 vCPU-hours."]}}